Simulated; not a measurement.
{"formula": "GaAlO2", "space_group": "R-3m", "property": "Bader charges", "method": {"name": "r²SCAN, with Bader's analysis of the density", "program": "our DFT code", "known_error": "In our tests on over 100 crystals, our DFT code's and VASP's mean charges of an element differed by 0.01 e in the median, and by about 0.3 e at most, in perchlorates, where our DFT code's match a calculation with all the electrons."}, "notes": ["A Bader charge is not an oxidation state: in a salt it's usually smaller, and in an alloy it also counts how the atoms share the space.", "Our own script averages the atoms' charges, and gives any maximum of the density on a bond between two like atoms of a non-metal or metalloid to those atoms.", "Electrons between the atoms, as in an electride, count as an atom's unless the density has a maximum there."], "caution": "The crystal's structure or ground state is in some doubt; see the notes after the results.", "values": {"mean_charges_e": {"Ga": 0.67, "Al": 2.59, "O": -1.63}, "mean_basin_volumes_Å3": {"Ga": 14.5, "Al": 3.1, "O": 11.8}}, "structure": {"cell": {"a": 2.801, "c": 18.183}, "sites": [["Ga", "3a", 0, 0, 0], ["Al", "3b", 0, 0, 0.5], ["O", "6c", 0, 0, 0.1128]], "relaxed_in": "r²SCAN", "starting_structure": "a calculated one from the Alexandria database"}, "ground_state": {"method": "r²SCAN", "program": "our DFT code", "energy_above_hull_meV_per_atom": 97, "magnetic_order": "none"}, "notes_on_the_results": {"notes": ["The remaining notes are on the crystal's structure and ground state.", "The ground state's bands, in r²SCAN, touch or overlap only slightly, and that functional can close a real gap."]}, "run_times": {"this_property": ["Our DFT code, r²SCAN single point with Bader charges (4 atoms, 968 k-points): 4 s on 4 vCPUs (AMD EPYC)."]}}